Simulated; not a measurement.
{"formula": "InGaMoO6", "space_group": "P4_2nm", "property": "refractive index and optical absorption", "method": {"name": "r²SCAN by independent particles, moved to HSE06's gap, without excitons, local fields, phonons or spin–orbit coupling", "program": "dft", "known_error": "In our tests on 54 crystals with direct gaps over 1.2 eV, it missed the refractive index measured below the gap by 3% on average, while Abbe numbers were about a quarter too high, and absorption near the edge was often only half the measured."}, "notes": ["The onsets share the error of HSE06's gap. In our tests on 25 oxides of early transition metals to which it gave 2 to 4 eV, HSE06 missed the measured gap, mostly an edge of absorption, by 0.4 eV on average, and was usually too wide.", "The remaining notes are on the crystal's structure and ground state.", "The gap in r²SCAN is typically 20 to 30% too narrow, by our tests."], "structure": {"cell": {"a": 4.695, "c": 9.202}, "sites": [["In", "2a", 0, 0, 0], ["Ga", "2a", 0, 0, 0.3291], ["Mo", "2a", 0, 0, 0.6673], ["O", "4c", 0.1814, 0.1814, 0.4991], ["O", "4c", 0.204, 0.204, 0.8079], ["O", "4c", 0.2099, 0.2099, 0.1751]], "relaxed_in": "r²SCAN", "starting_structure": "a calculated one from the Alexandria database"}, "values": {"refractive_index_at_long_wavelengths": 2.35, "electronic_permittivity": 5.54, "refractive_index_at_589_nm": 2.49, "refractive_index_at_589_nm_by_polarisation": {"across c": 2.48, "along c": 2.52}, "birefringence_at_long_wavelengths": 0.052, "birefringence_at_589_nm": 0.033, "abbe_number": null, "onset_of_direct_absorption_at_1_per_μm_eV": 3.13, "onset_above_band_gap_eV": 0.7, "onset_of_direct_absorption_at_10_per_μm_eV": 3.52, "direct_absorption_at_589_nm_per_μm": 0, "efficiency_of_an_ideal_solar_cell_0.5_μm_thick_by_direct_absorption_percent": 3.0}, "ground_state": {"method": "r²SCAN", "program": "dft", "energy_above_hull_meV_per_atom": 91, "magnetic_order": "none"}, "notes_on_the_results": {"notes": ["Every transition is moved up by 1.00 eV, which makes the least direct gap 2.43 eV, as in HSE06. That is also its band gap.", "The transition across r²SCAN's least direct gap, at Γ, is forbidden or nearly so: its Kane energy 2|p|²/m is under 0.01 eV. The first transition at that point whose mean Kane energy is 1 eV or more lies 1.77 eV higher.", "Direct absorption that is under 1 per μm, but can still matter in a thick piece, begins at the least direct gap of 2.43 eV.", "Some polarisation reaches 1 per μm at 3.10 eV, and at 3.37 eV all of them do, a spread of 0.27 eV. By axis, it is first reached at 3.10 eV across c and 3.37 eV along c.", "Up to 9 eV, the mean ε₂, smoothed by 0.1 eV, has a peak of 13 at 4.6 eV.", "The mean index rises by 0.1267 from 656 to 486 nm, for an Abbe number of 11.8, which doesn't count, since the crystal absorbs at or near those wavelengths.", "Sunlight (AM1.5G) offers 7.2 mA/cm² above the band gap of 2.43 eV, of which a film 500 nm thick on a mirror, with no reflection at its front, absorbs 1.5. With only the radiative loss of a perfect absorber with that gap, a film's efficiency would be 3.0%."]}, "run_times": {"this_property": ["HSE06 single point (18 atoms, 64 k-points): 23 s on 16 vCPUs (AMD EPYC).", "r²SCAN single point with independent-particle optics (18 atoms, 72 k-points, 134 bands, k·p interpolation between the k-points): 62 s on 4 vCPUs (Intel Xeon).", "r²SCAN single point with independent-particle optics (18 atoms, 72 k-points, 1 k-point for the optics, 33 empty bands): 17 s on 4 vCPUs (AMD EPYC).", "Together these used 11 vCPU-minutes."]}}